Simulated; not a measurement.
{"formula": "SrLa4Sb5", "space_group": "Immm", "property": "Bader charges", "method": {"name": "r²SCAN+rVV10, with Bader's analysis of the density", "program": "our DFT code", "known_error": "In our tests on over 100 crystals, our DFT code's and VASP's mean charges of an element differed by 0.01 e in the median, and by about 0.3 e at most, in perchlorates, where our DFT code's match a calculation with all the electrons."}, "notes": ["Sites are numbered by element in the order of the structure's list, and are given only where an element's atoms differ by 0.05 e or more.", "A Bader charge is not an oxidation state: in a salt it's usually smaller, and in an alloy it also counts how the atoms share the space.", "Our own script averages the atoms' charges, and gives any maximum of the density on a bond between two like atoms of a non-metal or metalloid to those atoms.", "Electrons between the atoms, as in an electride, count as an atom's unless the density has a maximum there.", "The values leave out spin–orbit coupling."], "structure": {"cell": {"a": 4.633, "b": 6.554, "c": 23.239}, "sites": [["Sr", "2a", 0, 0, 0], ["La", "4i", 0, 0, 0.2006], ["La", "4i", 0, 0, 0.4013], ["Sb", "2d", 0.5, 0, 0.5], ["Sb", "4j", 0.5, 0, 0.1049], ["Sb", "4j", 0.5, 0, 0.3011]], "relaxed_in": "r²SCAN+rVV10", "starting_structure": "a calculated one from the Alexandria database"}, "values": {"mean_charges_e": {"Sr": 1.4, "La": 1.59, "Sb": -1.55}, "charges_of_unlike_sites_e": {"Sb1": -1.6, "Sb2": -1.56, "Sb3": -1.53}, "mean_basin_volumes_Å3": {"Sr": 20.6, "La": 24.7, "Sb": 46.7}}, "ground_state": {"method": "r²SCAN+rVV10", "program": "our DFT code", "energy_above_hull_meV_per_atom": 52, "magnetic_order": "none"}, "notes_on_the_results": {"notes": ["The remaining notes are on the crystal's structure and ground state.", "Spin–orbit coupling takes the ground state's density of states at the Fermi level from 0.50 to 0.38 per eV per atom."]}, "run_times": {"this_property": ["Our DFT code, r²SCAN+rVV10 single point with Bader charges (10 atoms, 288 k-points): 21 s on 16 vCPUs (AMD EPYC)."]}}